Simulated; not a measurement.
{"material": "amorphous Mg₂Ta₂O₇ on GaN", "family": "amorphous insulators on GaN and silicon carbide", "design": {"channel": "GaN", "host": "Mg", "guest": "Ta", "share": 0.5, "nitrogen": 0}, "what": "one periodic stack of amorphous Mg₂Ta₂O₇ and GaN(0001), with two interfaces", "formula": "Ga120Mg20Ta20H18N120O79", "method": "Quenched from the melt with the learned potential PET-MAD, and partly relaxed in r²SCAN with the channel's inner planes held. The barriers use this stack's line-up, HSE06 edges for the channel, and dielectric-dependent PBE0 edges for the vibrating glass. The channel is two mirrored halves, whose backs are capped with hydrogen and face each other across a gap.", "check_against_measurements": {"summary": "Barriers for holes were compared with 18 photoemission values from three groups, mostly of simple oxides on GaN. A change of insulator within one group's values was 0.63 eV off, against 1.03 eV for predicting no change, but among the metal oxides alone it was hardly better than predicting no change. Barriers for electrons failed the same check (1.6 eV off, no better than no change), and oxynitrides, the interface's own dipole and the other properties are unchecked.", "properties": {"barrier for holes": {"bar": "missed, with an error in a change of 0.63 eV, where 0.5 was allowed and predicting no change gives 1.03", "least_change_taken_as_resolved": "0.65 eV"}}, "failed": {"barrier for electrons": "an error in a change of 1.63 eV, against a bar of 0.50 and 1.60 for predicting no change"}}, "known_limit": "Against 12 measured cases on GaN and SiC, ten of this method's conduction edges were within about 0.8 eV, as often high as low. MgO's was about 3 eV too low, and that of an oxide of Al and Ti 1.5 eV too high. So a change in the barrier for electrons between insulators was no better than predicting none.", "caveats": ["By our own rule, a cell is partly crystallised if its cations' strongest Bragg peak is over half a perfect crystal's. Glassy ones have 0.15 to 0.4 of it, and some lie between.", "The hybrid's gaps of these glasses can miss those of real films by about 2 eV either way. Silica's is 9.9 eV against a measured 8.9 (Afanas'ev and Stesmans, 2000), and MgO's barriers on GaN are 2.3 eV for holes and 0.1 for electrons, against a measured 1.2 and 2.8 (Supardan and colleagues, 2019)."], "against_photoemission": "This very pair wasn't compared. In the check's MgO on GaN, the insulator's conduction edge over the channel's valence edge is 2.91 eV below one group's measured value, and the barrier for holes is 1.12 eV above one group's measured value. In the check's Ta₂O₅ on GaN, the insulator's conduction edge over the channel's valence edge is 0.78 eV above one group's measured value, and the barrier for holes is 0.44 eV above one group's measured value. This design may miss by another amount.", "quench_ps": 13.8, "partly_crystallised": false, "strongest_bragg_peak_of_the_cations": 0.436, "barriers_ev": {"electrons": 1.558, "holes": 1.58}, "r2scan_gap_at_one_k_point_ev": 2.336, "largest_force_left_ev_angstrom": 0.06, "structure_from_learned_potential": {"lattice_angstrom": [[9.567, 5.524, 0.0], [-9.567, 5.524, 0.0], [0.0, 0.0, 45.76]], "sites_fractional": [["Ga", 0.0011, 0.5081, 0.6177], ["Ga", 0.1714, 0.8408, 0.6128], ["Ga", 1.0, 0.0055, 0.6115], ["Ga", 0.1648, 0.3344, 0.612], ["Ga", 0.3325, 0.6683, 0.6109], ["Ga", 0.3341, 0.1708, 0.6136], ["Ga", 0.4997, 0.5021, 0.6151], ["Ga", 0.6686, 0.8356, 0.6124], ["Ga", 0.5014, 0.0055, 0.6107], ["Ga", 0.6641, 0.3364, 0.6122], ["Ga", 0.8338, 0.6712, 0.6131], ["Ga", 0.8357, 0.1711, 0.6129], ["N", 0.1657, 0.6702, 0.5996], ["N", 0.3355, 0.0054, 0.5982], ["N", 0.1663, 0.1698, 0.5982], ["N", 0.3325, 0.5019, 0.5991], ["N", 0.501, 0.8355, 0.599], ["N", 0.4987, 0.3374, 0.5987], ["N", 0.6661, 0.6674, 0.5993], ["N", 0.8324, 0.003, 0.5983], ["N", 0.6692, 0.171, 0.599], ["N", 0.8354, 0.504, 0.6007], ["N", 0.0027, 0.8379, 0.5992], ["N", 0.9998, 0.3419, 0.6001], ["Ga", 0.1654, 0.6663, 0.5567], ["Ga", 0.3331, 0.0008, 0.556], ["Ga", 0.167, 0.1671, 0.5561], ["Ga", 0.3337, 0.4998, 0.5564], ["Ga", 0.5004, 0.8334, 0.556], ["Ga", 0.4994, 0.334, 0.5566], ["Ga", 0.6662, 0.666, 0.5566], ["Ga", 0.8332, 0.0004, 0.556], ["Ga", 0.6676, 0.1676, 0.5562], ["Ga", 0.8346, 0.5007, 0.5573], ["Ga", 0.0004, 0.8339, 0.5565], ["Ga", 0.0001, 0.3353, 0.5571], ["N", 0.0, 0.5, 0.5424], ["N", 0.1667, 0.8333, 0.5424], ["N", 0.0, 0.0, 0.5424], ["N", 0.1667, 0.3333, 0.5424], ["N", 0.3333, 0.6667, 0.5424], ["N", 0.3333, 0.1667, 0.5424], ["N", 0.5, 0.5, 0.5424], ["N", 0.6667, 0.8333, 0.5424], ["N", 0.5, 0.0, 0.5424], ["N", 0.6667, 0.3333, 0.5424], ["N", 0.8333, 0.6667, 0.5424], ["N", 0.8333, 0.1667, 0.5424], ["Ga", 0.0, 0.5, 0.4996], ["Ga", 0.1667, 0.8333, 0.4996], ["Ga", 0.0, 0.0, 0.4996], ["Ga", 0.1667, 0.3333, 0.4996], ["Ga", 0.3333, 0.6667, 0.4996], ["Ga", 0.3333, 0.1667, 0.4996], ["Ga", 0.5, 0.5, 0.4996], ["Ga", 0.6667, 0.8333, 0.4996], ["Ga", 0.5, 0.0, 0.4996], ["Ga", 0.6667, 0.3333, 0.4996], ["Ga", 0.8333, 0.6667, 0.4996], ["Ga", 0.8333, 0.1667, 0.4996], ["N", 0.1667, 0.6667, 0.4856], ["N", 0.3333, 1.0, 0.4856], ["N", 0.1667, 0.1667, 0.4856], ["N", 0.3333, 0.5, 0.4856], ["N", 0.5, 0.8333, 0.4856], ["N", 0.5, 0.3333, 0.4856], ["N", 0.6667, 0.6667, 0.4856], ["N", 0.8333, 1.0, 0.4856], ["N", 0.6667, 0.1667, 0.4856], ["N", 0.8333, 0.5, 0.4856], ["N", 0.0, 0.8333, 0.4856], ["N", 1.0, 0.3333, 0.4856], ["Ga", 0.1667, 0.6667, 0.4429], ["Ga", 0.3333, 1.0, 0.4429], ["Ga", 0.1667, 0.1667, 0.4429], ["Ga", 0.3333, 0.5, 0.4429], ["Ga", 0.5, 0.8333, 0.4429], ["Ga", 0.5, 0.3333, 0.4429], ["Ga", 0.6667, 0.6667, 0.4429], ["Ga", 0.8333, 1.0, 0.4429], ["Ga", 0.6667, 0.1667, 0.4429], ["Ga", 0.8333, 0.5, 0.4429], ["Ga", 0.0, 0.8333, 0.4429], ["Ga", 1.0, 0.3333, 0.4429], ["N", 0.0, 0.5, 0.4289], ["N", 0.1667, 0.8333, 0.4289], ["N", 0.0, 0.0, 0.4289], ["N", 0.1667, 0.3333, 0.4289], ["N", 0.3333, 0.6667, 0.4289], ["N", 0.3333, 0.1667, 0.4289], ["N", 0.5, 0.5, 0.4289], ["N", 0.6667, 0.8333, 0.4289], ["N", 0.5, 0.0, 0.4289], ["N", 0.6667, 0.3333, 0.4289], ["N", 0.8333, 0.6667, 0.4289], ["N", 0.8333, 0.1667, 0.4289], ["Ga", 0.0, 0.5, 0.3861], ["Ga", 0.1667, 0.8333, 0.3861], ["Ga", 0.0, 0.0, 0.3861], ["Ga", 0.1667, 0.3333, 0.3861], ["Ga", 0.3333, 0.6667, 0.3861], ["Ga", 0.3333, 0.1667, 0.3861], ["Ga", 0.5, 0.5, 0.3861], ["Ga", 0.6667, 0.8333, 0.3861], ["Ga", 0.5, 0.0, 0.3861], ["Ga", 0.6667, 0.3333, 0.3861], ["Ga", 0.8333, 0.6667, 0.3861], ["Ga", 0.8333, 0.1667, 0.3861], ["N", 0.1667, 0.6667, 0.3721], ["N", 0.3333, 1.0, 0.3721], ["N", 0.1667, 0.1667, 0.3721], ["N", 0.3333, 0.5, 0.3721], ["N", 0.5, 0.8333, 0.3721], ["N", 0.5, 0.3333, 0.3721], ["N", 0.6667, 0.6667, 0.3721], ["N", 0.8333, 1.0, 0.3721], ["N", 0.6667, 0.1667, 0.3721], ["N", 0.8333, 0.5, 0.3721], ["N", 0.0, 0.8333, 0.3721], ["N", 1.0, 0.3333, 0.3721], ["H", 0.3333, 1.0, 0.3498], ["H", 0.1667, 0.1667, 0.3498], ["H", 0.3333, 0.5, 0.3498], ["H", 0.5, 0.8333, 0.3498], ["H", 0.6667, 0.6667, 0.3498], ["H", 0.6667, 0.1667, 0.3498], ["H", 0.8333, 0.5, 0.3498], ["H", 0.0, 0.8333, 0.3498], ["H", 1.0, 0.3333, 0.3498], ["Ga", 0.9985, 0.4963, 0.0009], ["Ga", 0.173, 0.8379, 0.9992], ["Ga", 0.0017, 0.0022, 0.9992], ["Ga", 0.167, 0.3322, 0.0005], ["Ga", 0.3348, 0.6663, 0.9999], ["Ga", 0.3387, 0.1681, 0.0001], ["Ga", 0.4986, 0.4988, 0.9997], ["Ga", 0.6718, 0.8332, 0.0001], ["Ga", 0.5035, 0.0021, 0.0001], ["Ga", 0.6703, 0.3375, 0.0008], ["Ga", 0.8378, 0.6695, 0.0008], ["Ga", 0.8351, 0.1617, 0.9991], ["N", 0.167, 0.6673, 0.0128], ["N", 0.3369, 0.0019, 0.0146], ["N", 0.1705, 0.1667, 0.0135], ["N", 0.3332, 0.4994, 0.0146], ["N", 0.5031, 0.8338, 0.013], ["N", 0.5015, 0.3344, 0.0142], ["N", 0.667, 0.6634, 0.0135], ["N", 0.8363, 0.999, 0.0151], ["N", 0.6711, 0.1692, 0.0131], ["N", 0.8362, 0.5029, 0.0152], ["N", 0.0051, 0.837, 0.0135], ["N", 0.0002, 0.3306, 0.0142], ["Ga", 0.1667, 0.667, 0.0562], ["Ga", 0.3337, 0.0003, 0.0568], ["Ga", 0.1671, 0.1664, 0.0564], ["Ga", 0.3333, 0.4997, 0.0568], ["Ga", 0.5006, 0.8335, 0.0563], ["Ga", 0.5, 0.3335, 0.0567], ["Ga", 0.6666, 0.666, 0.0565], ["Ga", 0.8342, 0.0002, 0.0569], ["Ga", 0.6678, 0.1672, 0.0563], ["Ga", 0.8338, 0.5005, 0.0572], ["Ga", 0.0011, 0.8344, 0.0563], ["Ga", 0.9998, 0.3325, 0.0567], ["N", 0.0, 0.5, 0.0707], ["N", 0.1667, 0.8333, 0.0707], ["N", 0.0, 0.0, 0.0707], ["N", 0.1667, 0.3333, 0.0707], ["N", 0.3333, 0.6667, 0.0707], ["N", 0.3333, 0.1667, 0.0707], ["N", 0.5, 0.5, 0.0707], ["N", 0.6667, 0.8333, 0.0707], ["N", 0.5, 0.0, 0.0707], ["N", 0.6667, 0.3333, 0.0707], ["N", 0.8333, 0.6667, 0.0707], ["N", 0.8333, 0.1667, 0.0707], ["Ga", 0.0, 0.5, 0.1135], ["Ga", 0.1667, 0.8333, 0.1135], ["Ga", 0.0, 0.0, 0.1135], ["Ga", 0.1667, 0.3333, 0.1135], ["Ga", 0.3333, 0.6667, 0.1135], ["Ga", 0.3333, 0.1667, 0.1135], ["Ga", 0.5, 0.5, 0.1135], ["Ga", 0.6667, 0.8333, 0.1135], ["Ga", 0.5, 0.0, 0.1135], ["Ga", 0.6667, 0.3333, 0.1135], ["Ga", 0.8333, 0.6667, 0.1135], ["Ga", 0.8333, 0.1667, 0.1135], ["N", 0.1667, 0.6667, 0.1275], ["N", 0.3333, 1.0, 0.1275], ["N", 0.1667, 0.1667, 0.1275], ["N", 0.3333, 0.5, 0.1275], ["N", 0.5, 0.8333, 0.1275], ["N", 0.5, 0.3333, 0.1275], ["N", 0.6667, 0.6667, 0.1275], ["N", 0.8333, 1.0, 0.1275], ["N", 0.6667, 0.1667, 0.1275], ["N", 0.8333, 0.5, 0.1275], ["N", 0.0, 0.8333, 0.1275], ["N", 1.0, 0.3333, 0.1275], ["Ga", 0.1667, 0.6667, 0.1703], ["Ga", 0.3333, 1.0, 0.1703], ["Ga", 0.1667, 0.1667, 0.1703], ["Ga", 0.3333, 0.5, 0.1703], ["Ga", 0.5, 0.8333, 0.1703], ["Ga", 0.5, 0.3333, 0.1703], ["Ga", 0.6667, 0.6667, 0.1703], ["Ga", 0.8333, 1.0, 0.1703], ["Ga", 0.6667, 0.1667, 0.1703], ["Ga", 0.8333, 0.5, 0.1703], ["Ga", 0.0, 0.8333, 0.1703], ["Ga", 1.0, 0.3333, 0.1703], ["N", 0.0, 0.5, 0.1843], ["N", 0.1667, 0.8333, 0.1843], ["N", 0.0, 0.0, 0.1843], ["N", 0.1667, 0.3333, 0.1843], ["N", 0.3333, 0.6667, 0.1843], ["N", 0.3333, 0.1667, 0.1843], ["N", 0.5, 0.5, 0.1843], ["N", 0.6667, 0.8333, 0.1843], ["N", 0.5, 0.0, 0.1843], ["N", 0.6667, 0.3333, 0.1843], ["N", 0.8333, 0.6667, 0.1843], ["N", 0.8333, 0.1667, 0.1843], ["Ga", 0.0, 0.5, 0.227], ["Ga", 0.1667, 0.8333, 0.227], ["Ga", 0.0, 0.0, 0.227], ["Ga", 0.1667, 0.3333, 0.227], ["Ga", 0.3333, 0.6667, 0.227], ["Ga", 0.3333, 0.1667, 0.227], ["Ga", 0.5, 0.5, 0.227], ["Ga", 0.6667, 0.8333, 0.227], ["Ga", 0.5, 0.0, 0.227], ["Ga", 0.6667, 0.3333, 0.227], ["Ga", 0.8333, 0.6667, 0.227], ["Ga", 0.8333, 0.1667, 0.227], ["N", 0.1667, 0.6667, 0.241], ["N", 0.3333, 1.0, 0.241], ["N", 0.1667, 0.1667, 0.241], ["N", 0.3333, 0.5, 0.241], ["N", 0.5, 0.8333, 0.241], ["N", 0.5, 0.3333, 0.241], ["N", 0.6667, 0.6667, 0.241], ["N", 0.8333, 1.0, 0.241], ["N", 0.6667, 0.1667, 0.241], ["N", 0.8333, 0.5, 0.241], ["N", 0.0, 0.8333, 0.241], ["N", 1.0, 0.3333, 0.241], ["H", 0.3333, 1.0, 0.2633], ["H", 0.1667, 0.1667, 0.2633], ["H", 0.3333, 0.5, 0.2633], ["H", 0.5, 0.8333, 0.2633], ["H", 0.6667, 0.6667, 0.2633], ["H", 0.6667, 0.1667, 0.2633], ["H", 0.8333, 0.5, 0.2633], ["H", 0.0, 0.8333, 0.2633], ["H", 1.0, 0.3333, 0.2633], ["O", 0.0441, 0.5332, 0.808], ["Mg", 0.1638, 0.019, 0.6739], ["O", 0.7835, 0.7773, 0.7602], ["Mg", 0.3357, 0.8983, 0.8574], ["O", 0.4676, 0.711, 0.7513], ["O", 0.4996, 0.996, 0.6518], ["O", 0.8684, 0.3489, 0.7534], ["O", 0.9131, 0.2263, 0.8235], ["O", 0.8413, 0.0119, 0.6977], ["O", 0.6529, 0.9152, 0.9121], ["O", 0.196, 0.0082, 0.742], ["O", 0.7975, 0.9602, 0.8509], ["O", 0.4385, 0.0796, 0.8388], ["O", 0.4835, 0.0118, 0.9606], ["Ta", 0.4741, 0.805, 0.8982], ["O", 0.8455, 0.1368, 0.9596], ["O", 0.9827, 0.5923, 0.8566], ["Ta", 0.9981, 0.1828, 0.6804], ["O", 0.4804, 0.5041, 0.6544], ["Mg", 0.9783, 0.5456, 0.7678], ["O", 0.7171, 0.8433, 0.9615], ["O", 0.1416, 0.8754, 0.852], ["O", 0.0709, 0.7538, 0.7805], ["O", 0.8763, 0.6775, 0.9605], ["O", 0.6958, 0.4668, 0.9101], ["Ta", 0.6821, 0.296, 0.8892], ["Mg", 0.6779, 0.8584, 0.7398], ["O", 0.3282, 0.5223, 0.7014], ["O", 0.433, 0.6213, 0.9064], ["Ta", 0.1645, 0.8313, 0.7434], ["O", 0.6811, 0.8336, 0.6529], ["O", 0.7782, 0.5352, 0.7729], ["Mg", 0.6767, 0.0308, 0.6775], ["O", 0.4643, 0.4806, 0.9593], ["O", 0.0661, 0.3983, 0.8613], ["O", 0.8676, 0.3823, 0.9086], ["Ta", 0.6045, 0.3002, 0.6911], ["O", 0.9202, 0.149, 0.9069], ["O", 0.3105, 0.3363, 0.9118], ["Mg", 0.9731, 0.3075, 0.9369], ["O", 0.7323, 0.1724, 0.8726], ["O", 0.3178, 0.1684, 0.6526], ["O", 0.5169, 0.1953, 0.9112], ["O", 0.392, 0.9231, 0.9035], ["O", 0.1539, 0.3279, 0.6529], ["O", 0.6413, 0.1624, 0.7012], ["Ta", 0.3537, 0.0171, 0.9351], ["Mg", 0.0236, 0.7049, 0.6773], ["Mg", 0.0264, 0.8447, 0.9362], ["O", 0.5005, 0.8275, 0.8594], ["O", 0.1956, 0.8563, 0.6536], ["Mg", 0.3344, 0.3323, 0.6739], ["O", 0.5565, 0.8729, 0.8009], ["O", 0.1533, 0.1775, 0.6986], ["O", 0.1549, 0.5616, 0.7447], ["O", 0.3279, 0.6382, 0.9603], ["O", 0.0112, 0.01, 0.9583], ["O", 0.5132, 0.847, 0.6956], ["Mg", 0.1673, 0.4942, 0.6737], ["O", 0.0547, 0.3049, 0.7813], ["Ta", 0.8384, 0.8415, 0.6776], ["O", 0.9911, 0.6551, 0.7267], ["Ta", 0.3178, 0.4919, 0.9369], ["Ta", 0.8314, 0.9767, 0.9337], ["O", 0.0001, 0.8612, 0.6963], ["Ta", 0.7628, 0.6706, 0.7927], ["O", 0.0253, 0.5405, 0.6583], ["O", 0.9086, 0.8925, 0.9091], ["O", 0.1441, 0.4625, 0.9153], ["O", 0.8459, 0.1623, 0.653], ["O", 0.9548, 0.4557, 0.9615], ["O", 0.3375, 0.8687, 0.7608], ["Ta", 0.0737, 0.5539, 0.8887], ["Mg", 0.0683, 0.9726, 0.8784], ["O", 0.6761, 0.3823, 0.9617], ["Ta", 0.0652, 0.7237, 0.826], ["Mg", 0.1839, 0.1687, 0.9378], ["Ta", 0.8957, 0.1388, 0.8631], ["O", 0.902, 0.7483, 0.8213], ["O", 0.27, 0.7822, 0.8197], ["Mg", 0.4041, 0.4454, 0.8004], ["O", 0.5959, 0.6316, 0.8114], ["O", 0.01, 0.6526, 0.9153], ["Mg", 0.6297, 0.8159, 0.8328], ["O", 0.6416, 0.3272, 0.6517], ["O", 0.2446, 0.8195, 0.7051], ["Ta", 0.1094, 0.405, 0.8171], ["O", 0.3525, 0.1762, 0.9584], ["O", 0.6977, 0.7213, 0.7051], ["O", 0.4393, 0.2867, 0.7063], ["O", 0.3233, 0.3841, 0.7567], ["Ta", 0.3805, 0.7688, 0.7885], ["O", 0.4754, 0.314, 0.8007], ["O", 0.655, 0.3619, 0.8527], ["Ta", 0.3664, 0.842, 0.674], ["Mg", 0.509, 0.3538, 0.9357], ["Ta", 0.8435, 0.5152, 0.939], ["Mg", 0.5168, 0.6642, 0.679], ["Ta", 0.3078, 0.5364, 0.7422], ["O", 0.8557, 0.7051, 0.6533], ["Mg", 0.2781, 0.2108, 0.7343], ["O", 0.3002, 0.5667, 0.7932], ["O", 0.6821, 0.2019, 0.7974], ["O", 0.9937, 0.0134, 0.6525], ["Ta", 0.8445, 0.209, 0.7792], ["O", 0.0131, 0.3377, 0.6994], ["O", 0.2493, 0.6946, 0.8808], ["Mg", 0.7974, 0.6336, 0.7298], ["O", 0.0724, 0.1438, 0.8643], ["O", 0.3276, 0.6765, 0.6535], ["O", 0.1992, 0.875, 0.9589], ["O", 0.1959, 0.0162, 0.9132], ["Mg", 0.2168, 0.338, 0.8741], ["O", 0.2637, 0.3902, 0.8321], ["O", 0.1622, 0.3257, 0.9595], ["Mg", 0.9161, 0.4317, 0.7144], ["O", 0.753, 0.4604, 0.7071], ["O", 0.7774, 0.0473, 0.7592], ["Ta", 0.5628, 0.2378, 0.8207]]}, "structure_after_r2scan": {"lattice_angstrom": [[9.567, 5.524, 0.0], [-9.567, 5.524, 0.0], [0.0, 0.0, 45.76]], "sites_fractional": [["Ga", 0.0004, 0.507, 0.617], ["Ga", 0.1699, 0.8387, 0.6131], ["Ga", 0.9986, 0.0036, 0.6114], ["Ga", 0.1634, 0.3332, 0.6122], ["Ga", 0.3309, 0.6667, 0.6112], ["Ga", 0.3335, 0.1699, 0.6139], ["Ga", 0.4983, 0.5002, 0.6155], ["Ga", 0.6677, 0.8341, 0.6126], ["Ga", 0.4997, 0.0043, 0.6114], ["Ga", 0.6636, 0.3362, 0.6114], ["Ga", 0.8324, 0.6693, 0.6131], ["Ga", 0.8345, 0.1696, 0.6128], ["N", 0.1656, 0.6697, 0.5993], ["N", 0.3344, 0.0043, 0.5985], ["N", 0.1656, 0.1688, 0.5985], ["N", 0.3315, 0.5008, 0.5994], ["N", 0.4998, 0.8347, 0.5994], ["N", 0.4972, 0.3363, 0.5986], ["N", 0.6646, 0.6659, 0.5994], ["N", 0.8314, 0.0015, 0.5982], ["N", 0.6676, 0.1694, 0.5991], ["N", 0.8348, 0.5034, 0.6002], ["N", 0.0015, 0.8364, 0.5994], ["N", 0.9988, 0.34, 0.5999], ["Ga", 0.1656, 0.6666, 0.5567], ["Ga", 0.3331, 0.0008, 0.5563], ["Ga", 0.167, 0.1671, 0.5563], ["Ga", 0.3336, 0.4997, 0.5566], ["Ga", 0.5003, 0.8334, 0.5563], ["Ga", 0.4989, 0.3339, 0.5565], ["Ga", 0.666, 0.6657, 0.5568], ["Ga", 0.8331, 0.0002, 0.556], ["Ga", 0.6671, 0.1671, 0.5563], ["Ga", 0.8346, 0.5009, 0.557], ["Ga", 0.0004, 0.8336, 0.5566], ["Ga", 1.0, 0.3351, 0.557], ["N", 0.0, 0.5, 0.5424], ["N", 0.1667, 0.8333, 0.5424], ["N", 0.0, 0.0, 0.5424], ["N", 0.1667, 0.3333, 0.5424], ["N", 0.3333, 0.6667, 0.5424], ["N", 0.3333, 0.1667, 0.5424], ["N", 0.5, 0.5, 0.5424], ["N", 0.6667, 0.8333, 0.5424], ["N", 0.5, 0.0, 0.5424], ["N", 0.6667, 0.3333, 0.5424], ["N", 0.8333, 0.6667, 0.5424], ["N", 0.8333, 0.1667, 0.5424], ["Ga", 0.0, 0.5, 0.4996], ["Ga", 0.1667, 0.8333, 0.4996], ["Ga", 0.0, 0.0, 0.4996], ["Ga", 0.1667, 0.3333, 0.4996], ["Ga", 0.3333, 0.6667, 0.4996], ["Ga", 0.3333, 0.1667, 0.4996], ["Ga", 0.5, 0.5, 0.4996], ["Ga", 0.6667, 0.8333, 0.4996], ["Ga", 0.5, 0.0, 0.4996], ["Ga", 0.6667, 0.3333, 0.4996], ["Ga", 0.8333, 0.6667, 0.4996], ["Ga", 0.8333, 0.1667, 0.4996], ["N", 0.1667, 0.6667, 0.4856], ["N", 0.3333, 1.0, 0.4856], ["N", 0.1667, 0.1667, 0.4856], ["N", 0.3333, 0.5, 0.4856], ["N", 0.5, 0.8333, 0.4856], ["N", 0.5, 0.3333, 0.4856], ["N", 0.6667, 0.6667, 0.4856], ["N", 0.8333, 1.0, 0.4856], ["N", 0.6667, 0.1667, 0.4856], ["N", 0.8333, 0.5, 0.4856], ["N", 0.0, 0.8333, 0.4856], ["N", 1.0, 0.3333, 0.4856], ["Ga", 0.1667, 0.6667, 0.4429], ["Ga", 0.3333, 1.0, 0.4429], ["Ga", 0.1667, 0.1667, 0.4429], ["Ga", 0.3333, 0.5, 0.4429], ["Ga", 0.5, 0.8333, 0.4429], ["Ga", 0.5, 0.3333, 0.4429], ["Ga", 0.6667, 0.6667, 0.4429], ["Ga", 0.8333, 1.0, 0.4429], ["Ga", 0.6667, 0.1667, 0.4429], ["Ga", 0.8333, 0.5, 0.4429], ["Ga", 0.0, 0.8333, 0.4429], ["Ga", 1.0, 0.3333, 0.4429], ["N", 0.0, 0.5, 0.4289], ["N", 0.1667, 0.8333, 0.4289], ["N", 0.0, 0.0, 0.4289], ["N", 0.1667, 0.3333, 0.4289], ["N", 0.3333, 0.6667, 0.4289], ["N", 0.3333, 0.1667, 0.4289], ["N", 0.5, 0.5, 0.4289], ["N", 0.6667, 0.8333, 0.4289], ["N", 0.5, 0.0, 0.4289], ["N", 0.6667, 0.3333, 0.4289], ["N", 0.8333, 0.6667, 0.4289], ["N", 0.8333, 0.1667, 0.4289], ["Ga", 0.0, 0.5, 0.3861], ["Ga", 0.1667, 0.8333, 0.3861], ["Ga", 0.0, 0.0, 0.3861], ["Ga", 0.1667, 0.3333, 0.3861], ["Ga", 0.3333, 0.6667, 0.3861], ["Ga", 0.3333, 0.1667, 0.3861], ["Ga", 0.5, 0.5, 0.3861], ["Ga", 0.6667, 0.8333, 0.3861], ["Ga", 0.5, 0.0, 0.3861], ["Ga", 0.6667, 0.3333, 0.3861], ["Ga", 0.8333, 0.6667, 0.3861], ["Ga", 0.8333, 0.1667, 0.3861], ["N", 0.1667, 0.6667, 0.3721], ["N", 0.3333, 1.0, 0.3721], ["N", 0.1667, 0.1667, 0.3721], ["N", 0.3333, 0.5, 0.3721], ["N", 0.5, 0.8333, 0.3721], ["N", 0.5, 0.3333, 0.3721], ["N", 0.6667, 0.6667, 0.3721], ["N", 0.8333, 1.0, 0.3721], ["N", 0.6667, 0.1667, 0.3721], ["N", 0.8333, 0.5, 0.3721], ["N", 0.0, 0.8333, 0.3721], ["N", 1.0, 0.3333, 0.3721], ["H", 0.3333, 1.0, 0.3498], ["H", 0.1667, 0.1667, 0.3498], ["H", 0.3333, 0.5, 0.3498], ["H", 0.5, 0.8333, 0.3498], ["H", 0.6667, 0.6667, 0.3498], ["H", 0.6667, 0.1667, 0.3498], ["H", 0.8333, 0.5, 0.3498], ["H", 0.0, 0.8333, 0.3498], ["H", 1.0, 0.3333, 0.3498], ["Ga", 0.9961, 0.4927, 0.0008], ["Ga", 0.1712, 0.8348, 0.9995], ["Ga", 0.9997, 0.9991, 0.9993], ["Ga", 0.1654, 0.3291, 0.0007], ["Ga", 0.3332, 0.6632, 0.9996], ["Ga", 0.337, 0.1649, 0.0001], ["Ga", 0.4968, 0.4957, 0.9996], ["Ga", 0.6702, 0.8303, 0.0005], ["Ga", 0.5014, 0.999, 0.0002], ["Ga", 0.6684, 0.3348, 0.001], ["Ga", 0.836, 0.6664, 0.0008], ["Ga", 0.833, 0.1581, 0.9992], ["N", 0.1654, 0.664, 0.0127], ["N", 0.3354, 0.9993, 0.0147], ["N", 0.169, 0.1638, 0.0136], ["N", 0.3319, 0.4969, 0.0145], ["N", 0.5013, 0.8308, 0.013], ["N", 0.4997, 0.3316, 0.0143], ["N", 0.6655, 0.6602, 0.0136], ["N", 0.835, 0.9962, 0.0152], ["N", 0.6694, 0.1664, 0.0131], ["N", 0.8348, 0.5003, 0.0153], ["N", 0.0033, 0.834, 0.0135], ["N", 0.9986, 0.3275, 0.0142], ["Ga", 0.1664, 0.6665, 0.0561], ["Ga", 0.3335, 0.0002, 0.0569], ["Ga", 0.1669, 0.1661, 0.0564], ["Ga", 0.3332, 0.4995, 0.0567], ["Ga", 0.5003, 0.833, 0.0563], ["Ga", 0.4997, 0.3332, 0.0567], ["Ga", 0.6663, 0.6654, 0.0565], ["Ga", 0.834, 0.9999, 0.057], ["Ga", 0.6675, 0.1668, 0.0562], ["Ga", 0.8336, 0.5003, 0.0572], ["Ga", 0.0007, 0.834, 0.0563], ["Ga", 0.9996, 0.3322, 0.0566], ["N", 0.0, 0.5, 0.0707], ["N", 0.1667, 0.8333, 0.0707], ["N", 0.0, 0.0, 0.0707], ["N", 0.1667, 0.3333, 0.0707], ["N", 0.3333, 0.6667, 0.0707], ["N", 0.3333, 0.1667, 0.0707], ["N", 0.5, 0.5, 0.0707], ["N", 0.6667, 0.8333, 0.0707], ["N", 0.5, 0.0, 0.0707], ["N", 0.6667, 0.3333, 0.0707], ["N", 0.8333, 0.6667, 0.0707], ["N", 0.8333, 0.1667, 0.0707], ["Ga", 0.0, 0.5, 0.1135], ["Ga", 0.1667, 0.8333, 0.1135], ["Ga", 0.0, 0.0, 0.1135], ["Ga", 0.1667, 0.3333, 0.1135], ["Ga", 0.3333, 0.6667, 0.1135], ["Ga", 0.3333, 0.1667, 0.1135], ["Ga", 0.5, 0.5, 0.1135], ["Ga", 0.6667, 0.8333, 0.1135], ["Ga", 0.5, 0.0, 0.1135], ["Ga", 0.6667, 0.3333, 0.1135], ["Ga", 0.8333, 0.6667, 0.1135], ["Ga", 0.8333, 0.1667, 0.1135], ["N", 0.1667, 0.6667, 0.1275], ["N", 0.3333, 1.0, 0.1275], ["N", 0.1667, 0.1667, 0.1275], ["N", 0.3333, 0.5, 0.1275], ["N", 0.5, 0.8333, 0.1275], ["N", 0.5, 0.3333, 0.1275], ["N", 0.6667, 0.6667, 0.1275], ["N", 0.8333, 1.0, 0.1275], ["N", 0.6667, 0.1667, 0.1275], ["N", 0.8333, 0.5, 0.1275], ["N", 0.0, 0.8333, 0.1275], ["N", 1.0, 0.3333, 0.1275], ["Ga", 0.1667, 0.6667, 0.1703], ["Ga", 0.3333, 1.0, 0.1703], ["Ga", 0.1667, 0.1667, 0.1703], ["Ga", 0.3333, 0.5, 0.1703], ["Ga", 0.5, 0.8333, 0.1703], ["Ga", 0.5, 0.3333, 0.1703], ["Ga", 0.6667, 0.6667, 0.1703], ["Ga", 0.8333, 1.0, 0.1703], ["Ga", 0.6667, 0.1667, 0.1703], ["Ga", 0.8333, 0.5, 0.1703], ["Ga", 0.0, 0.8333, 0.1703], ["Ga", 1.0, 0.3333, 0.1703], ["N", 0.0, 0.5, 0.1843], ["N", 0.1667, 0.8333, 0.1843], ["N", 0.0, 0.0, 0.1843], ["N", 0.1667, 0.3333, 0.1843], ["N", 0.3333, 0.6667, 0.1843], ["N", 0.3333, 0.1667, 0.1843], ["N", 0.5, 0.5, 0.1843], ["N", 0.6667, 0.8333, 0.1843], ["N", 0.5, 0.0, 0.1843], ["N", 0.6667, 0.3333, 0.1843], ["N", 0.8333, 0.6667, 0.1843], ["N", 0.8333, 0.1667, 0.1843], ["Ga", 0.0, 0.5, 0.227], ["Ga", 0.1667, 0.8333, 0.227], ["Ga", 0.0, 0.0, 0.227], ["Ga", 0.1667, 0.3333, 0.227], ["Ga", 0.3333, 0.6667, 0.227], ["Ga", 0.3333, 0.1667, 0.227], ["Ga", 0.5, 0.5, 0.227], ["Ga", 0.6667, 0.8333, 0.227], ["Ga", 0.5, 0.0, 0.227], ["Ga", 0.6667, 0.3333, 0.227], ["Ga", 0.8333, 0.6667, 0.227], ["Ga", 0.8333, 0.1667, 0.227], ["N", 0.1667, 0.6667, 0.241], ["N", 0.3333, 1.0, 0.241], ["N", 0.1667, 0.1667, 0.241], ["N", 0.3333, 0.5, 0.241], ["N", 0.5, 0.8333, 0.241], ["N", 0.5, 0.3333, 0.241], ["N", 0.6667, 0.6667, 0.241], ["N", 0.8333, 1.0, 0.241], ["N", 0.6667, 0.1667, 0.241], ["N", 0.8333, 0.5, 0.241], ["N", 0.0, 0.8333, 0.241], ["N", 1.0, 0.3333, 0.241], ["H", 0.3333, 1.0, 0.2633], ["H", 0.1667, 0.1667, 0.2633], ["H", 0.3333, 0.5, 0.2633], ["H", 0.5, 0.8333, 0.2633], ["H", 0.6667, 0.6667, 0.2633], ["H", 0.6667, 0.1667, 0.2633], ["H", 0.8333, 0.5, 0.2633], ["H", 0.0, 0.8333, 0.2633], ["H", 1.0, 0.3333, 0.2633], ["O", 0.0363, 0.5177, 0.8079], ["Mg", 0.1614, 0.0133, 0.6736], ["O", 0.7729, 0.7608, 0.7615], ["Mg", 0.3264, 0.8808, 0.8577], ["O", 0.4611, 0.6937, 0.7512], ["O", 0.4953, 0.9936, 0.6526], ["O", 0.8596, 0.3309, 0.7551], ["O", 0.9079, 0.2087, 0.8241], ["O", 0.838, 0.0058, 0.6975], ["O", 0.6459, 0.9012, 0.9126], ["O", 0.1905, 0.9975, 0.7426], ["O", 0.7866, 0.9437, 0.8514], ["O", 0.4294, 0.0644, 0.8401], ["O", 0.4786, 0.0024, 0.9607], ["Ta", 0.4665, 0.7929, 0.8985], ["O", 0.8402, 0.1271, 0.9599], ["O", 0.9716, 0.5735, 0.8567], ["Ta", 0.994, 0.1735, 0.6799], ["O", 0.4767, 0.4989, 0.6549], ["Mg", 0.9733, 0.5323, 0.7658], ["O", 0.714, 0.8338, 0.9622], ["O", 0.1327, 0.8579, 0.8524], ["O", 0.0659, 0.7421, 0.7816], ["O", 0.872, 0.6686, 0.9605], ["O", 0.6901, 0.4563, 0.9098], ["Ta", 0.6749, 0.2846, 0.8892], ["Mg", 0.6684, 0.8415, 0.7417], ["O", 0.3171, 0.5107, 0.7016], ["O", 0.4256, 0.6082, 0.906], ["Ta", 0.1589, 0.8206, 0.7444], ["O", 0.6771, 0.8319, 0.6532], ["O", 0.7677, 0.5171, 0.7727], ["Mg", 0.6717, 0.0183, 0.6766], ["O", 0.4595, 0.4722, 0.9594], ["O", 0.059, 0.3832, 0.8615], ["O", 0.8607, 0.3712, 0.909], ["Ta", 0.5921, 0.294, 0.6891], ["O", 0.9144, 0.1374, 0.9074], ["O", 0.3049, 0.3257, 0.912], ["Mg", 0.9668, 0.297, 0.9371], ["O", 0.728, 0.1624, 0.873], ["O", 0.3188, 0.1672, 0.6532], ["O", 0.51, 0.184, 0.9115], ["O", 0.3831, 0.9097, 0.9041], ["O", 0.1486, 0.3237, 0.6531], ["O", 0.656, 0.172, 0.6998], ["Ta", 0.349, 0.0082, 0.9352], ["Mg", 0.0173, 0.6931, 0.6793], ["Mg", 0.0221, 0.8351, 0.9365], ["O", 0.4937, 0.8171, 0.8598], ["O", 0.1927, 0.8522, 0.6538], ["Mg", 0.3259, 0.3295, 0.6747], ["O", 0.5454, 0.8512, 0.8009], ["O", 0.1483, 0.1699, 0.6986], ["O", 0.1594, 0.5674, 0.7473], ["O", 0.3248, 0.6309, 0.96], ["O", 0.0074, 0.0024, 0.9585], ["O", 0.5079, 0.841, 0.6958], ["Mg", 0.1536, 0.4861, 0.675], ["O", 0.0474, 0.2886, 0.7818], ["Ta", 0.8338, 0.8334, 0.678], ["O", 0.9851, 0.6578, 0.7278], ["Ta", 0.3124, 0.4825, 0.9369], ["Ta", 0.8255, 0.9656, 0.9339], ["O", 0.9972, 0.8578, 0.6955], ["Ta", 0.7524, 0.6507, 0.7933], ["O", 0.0228, 0.5378, 0.6571], ["O", 0.9023, 0.8805, 0.9096], ["O", 0.1371, 0.4511, 0.9158], ["O", 0.8414, 0.156, 0.6527], ["O", 0.9472, 0.445, 0.9618], ["O", 0.3345, 0.8596, 0.7615], ["Ta", 0.0656, 0.5401, 0.8888], ["Mg", 0.0618, 0.957, 0.8786], ["O", 0.6706, 0.3744, 0.9618], ["Ta", 0.0563, 0.7066, 0.8262], ["Mg", 0.1787, 0.1589, 0.9378], ["Ta", 0.8871, 0.122, 0.8636], ["O", 0.8918, 0.7284, 0.8218], ["O", 0.2623, 0.765, 0.8201], ["Mg", 0.3953, 0.4275, 0.8007], ["O", 0.5856, 0.6108, 0.812], ["O", 0.0049, 0.6417, 0.9153], ["Mg", 0.6185, 0.7963, 0.8334], ["O", 0.6407, 0.3316, 0.6507], ["O", 0.2377, 0.8062, 0.7055], ["Ta", 0.1032, 0.3908, 0.8175], ["O", 0.3481, 0.1683, 0.9585], ["O", 0.6935, 0.7134, 0.7054], ["O", 0.4303, 0.2767, 0.7065], ["O", 0.3167, 0.3716, 0.7569], ["Ta", 0.3689, 0.7508, 0.7886], ["O", 0.4655, 0.295, 0.801], ["O", 0.6449, 0.3479, 0.8528], ["Ta", 0.36, 0.835, 0.6743], ["Mg", 0.5036, 0.3448, 0.9355], ["Ta", 0.8374, 0.5055, 0.9389], ["Mg", 0.5097, 0.6587, 0.6794], ["Ta", 0.2993, 0.5233, 0.7427], ["O", 0.8484, 0.6979, 0.6533], ["Mg", 0.2695, 0.1981, 0.7349], ["O", 0.2928, 0.5493, 0.7939], ["O", 0.6746, 0.1832, 0.7988], ["O", 0.9912, 0.009, 0.6523], ["Ta", 0.8366, 0.1902, 0.7808], ["O", 0.0021, 0.3245, 0.6999], ["O", 0.2412, 0.6802, 0.8807], ["Mg", 0.7882, 0.6188, 0.7308], ["O", 0.0639, 0.1276, 0.8649], ["O", 0.3232, 0.6705, 0.6539], ["O", 0.1943, 0.8667, 0.9592], ["O", 0.1901, 0.0055, 0.9134], ["Mg", 0.2099, 0.3219, 0.8741], ["O", 0.2551, 0.3718, 0.8323], ["O", 0.1579, 0.3172, 0.9599], ["Mg", 0.8421, 0.3344, 0.7141], ["O", 0.7392, 0.4457, 0.7073], ["O", 0.7703, 0.0315, 0.7599], ["Ta", 0.5531, 0.2202, 0.8213]]}, "definitions": "The barrier for holes is the channel's valence edge less the insulator's, and that for electrons is the insulator's conduction edge less the channel's. By our own rule, the glass's valence edge passes over one filled level for every 20 anions, which in oxides usually puts it 0.2 to 0.7 eV under the highest, and with nitrogen can put it further. Its conduction edge passes over up to as many empty levels that are spread over fewer than ten atoms.", "run_times": ["r²SCAN and HSE06 on the channel's crystal (4 atoms): 11 s on 16 vCPUs (Intel Xeon).", "melt, quench and vibrations of the glass with PET-MAD, 6 runs (110 atoms): 1,496 to 3,610 s each on 4 vCPUs (AMD EPYC).", "r²SCAN relaxation of the glass in the DFT code, 6 runs (110 atoms): 138 to 618 s each on 16 vCPUs (AMD EPYC, Intel Xeon).", "levels of the glass in the DFT code, once with HSE06 and twice with dielectric-dependent PBE0, 6 runs (110 atoms): 251 to 332 s each on 16 vCPUs (AMD EPYC).", "melt and quench of the insulator on the channel with PET-MAD, 10 runs (287 atoms): 865 to 2,261 s each on 16 vCPUs (AMD EPYC, Intel Xeon).", "r²SCAN relaxation of the stack in the DFT code, 10 runs (377 atoms): 308 to 998 s each on 16 vCPUs (AMD EPYC, Intel Xeon)."]}